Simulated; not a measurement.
{"formula": "Ba2InNbO6", "space_group": "Fm-3m", "property": "electric field gradients and quadrupole couplings", "method": {"name": "r²SCAN", "program": "dft", "known_error": "In our tests on 74 crystals, 83 quadrupole couplings of various elements lay typically 10% from the measured ones, and within 25% four times in five, though small ones can be far off."}, "notes": ["The gradients are for atoms at rest. Vzz is the tensor's principal value of largest size. A coupling is the size of eQVzz/h, for the isotope's tabulated quadrupole moment Q (Stone, IAEA, INDC(NDS)-0833, 2021).", "Spin–orbit coupling is left out, which can move the gradients at and beside In. In our tests it moved some heavy elements' by next to nothing, and Bi's in Bi₂Se₃ by over half.", "The remaining notes are on the crystal's structure and ground state.", "In a wide-gap oxide of Ti, V, Nb, Ta, Mo or W, the gap in r²SCAN is typically 0 to 15% below the measured edge of absorption, by our tests."], "values": {"sites": {"Ba": {"Vzz_1e21_V_per_m2": 0.0}, "In": {"Vzz_1e21_V_per_m2": 0.0}, "Nb": {"Vzz_1e21_V_per_m2": 0.0}, "O": {"Vzz_1e21_V_per_m2": 3.42, "asymmetry": 0.0, "Vzz_axis": "along ⟨100⟩ (along its bonds to In and Nb)", "isotope": "17O", "quadrupole_coupling_size_MHz": 2.12, "highest_NQR_line_MHz": 0.636}}}, "structure": {"cell": {"a": 8.307}, "sites": [["Ba", "8c", 0.25, 0.25, 0.25], ["In", "4a", 0, 0, 0], ["Nb", "4b", 0.5, 0.5, 0.5], ["O", "24e", 0.2603, 0, 0]], "relaxed_in": "r²SCAN", "starting_structure": "a calculated one from the Materials Project"}, "ground_state": {"method": "r²SCAN", "program": "dft", "energy_above_hull_meV_per_atom": 0, "magnetic_order": "none"}, "notes_on_the_results": {"notes": ["By Löwdin's projections, O's p orbital along the axis of Vzz holds 1.60 electrons, and the two across it 1.69 each on average. These counts move charge from anions to cations, so they compare only between sites with like neighbours, and to about 0.03 electron. So small an imbalance says little about the gradient."]}, "run_times": {"this_property": ["r²SCAN single point with electric field gradients (10 atoms, 7×7×7 k-mesh): 3 s on 4 vCPUs (AMD EPYC).", "r²SCAN single point (10 atoms, 7×7×7 k-mesh): 3 s on 4 vCPUs (AMD EPYC).", "Together these used 24 vCPU-seconds."]}}